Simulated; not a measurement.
{"formula": "TlCu(SeO4)(OH)", "space_group": "P2_1/m", "property": "lattice thermal conductivity", "of": {"temperature_K": 300}, "method": {"name": "the phonons' Boltzmann equation with three-phonon, four-phonon and isotope scattering but none by spins, and wave-like tunnelling between branches, on forces from r²SCAN+rVV10", "program": "The DFT code, phono3py 4.13 and FourPhonon 1.3, with our own scripts for the force constants", "known_error": "In our tests near 300 K, some in PBEsol, crystals that were too anharmonic for this method or had imaginary modes came out at 0.3 to 4 times the measured value."}, "notes": ["The forces are those of the antiferromagnetic state that was calculated, at 0 K. Heat that the spins carry is left out, and so is their scattering of phonons. That scattering would lower the lattice's part, above all where the spins are disordered. In our test at 300 K, MnF₂, MnO and MnTe, and NiO and Fe₂O₃ with a U, came out at 0.7 to 1.4 times their measured conductivities, but Cr₂O₃ at 3.4 times.", "An element's sites are numbered in the order in which the structure lists them.", "Wavevectors q are in the reciprocal axes of the conventional cell.", "The vibrations are calculated without spin–orbit coupling, which can shift them with such heavy atoms.", "The remaining notes are on the crystal's structure and ground state.", "Without a U, the gap in r²SCAN+rVV10 of a compound with moments on an open d shell can be several times too narrow.", "r²SCAN+rVV10 can choose the wrong magnetic order, or give one to a crystal that really has none."], "caution": "Some of these results are doubtful; see the notes after them.", "values": {"conductivity_W_per_m_K": null}, "structure": {"cell": {"a": 4.52, "b": 5.901, "c": 8.959, "beta": 94.15}, "sites": [["Tl", "2e", 0.1106, 0.25, 0.3896], ["Cu", "2a", 0, 0, 0], ["H", "2e", 0.4079, 0.25, 0.1014], ["Se", "2e", 0.4857, 0.25, 0.7683], ["O", "2e", 0.1927, 0.25, 0.1013], ["O", "2e", 0.6719, 0.25, 0.6186], ["O", "2e", 0.7272, 0.25, 0.9244], ["O", "4f", 0.2887, 0.0183, 0.7816]], "relaxed_in": "r²SCAN+rVV10", "starting_structure": "a measured one from the Crystallography Open Database"}, "ground_state": {"method": "r²SCAN+rVV10", "program": "dft", "energy_above_hull_meV_per_atom": 0, "magnetic_order": "antiferromagnetic"}, "notes_on_the_results": {"notes": ["The conductivity isn't settled, since the calculation gives its phonons a mean width of 11.1% of their frequencies, which is too wide for the method, whose limit is 8%. That width may be the method's error, since the crystal has stiff bonds, with phonons up to 3652 cm⁻¹, and where such bonds swing, as in a molecular ion, this method can overstate four-phonon scattering. Without four-phonon scattering, whose calculated rates are unsure once they are so high, the mean width would be 4.4%. The fitted force constants give no imaginary phonon.", "The solution itself came to 0.83 W/(m K), as a mean over directions. That and the figures below may be far off, and count as no values. In our tests, crystals that were too anharmonic mostly came out at 0.4 to 0.9 times their measured conductivities, but CuI at 4 times. The force constants were fitted to the forces in 40 randomly displaced supercells, with Born charges found by perturbation theory with PBEsol+U, on the crystal as relaxed in that, with a U of 7 eV on Cu.", "By direction, the solution came to 0.90 W/(m K) along a, 1.15 along b and 0.43 along c.", "The heat capacity is 2.25 MJ/(m³ K). In displacements as large as classical thermal motion's, the cubic forces are 18% of the harmonic ones. The strongest bonds set that figure, which says little of a loosely held atom. Over all the modes, most of which carry little heat, the phonons' widths are on average 11.1% of their frequencies, and would be 4.4% without four-phonon scattering. Four-phonon collisions make 26% of the scattering of those that carry the heat.", "Half of the heat is carried by phonons below 131 cm⁻¹, and nine tenths below 388, in a spectrum that reaches 3652 and whose widest gap runs from 946 to 3640. Half is carried by free paths of over 1.7 nm, in modes that hold 4.1% of the heat capacity. Half is carried by phonons that are faster than 1.5 km/s, and half by those that live longer than 1.1 ps. These medians follow whichever modes still carry the heat, so more scattering can raise them. Those figures are of the mean over directions. In the worst one, half of the heat is carried by modes that hold 0.20% of the heat capacity, and the carriers' velocities have a median component that way of 0.93 km/s, and their lifetimes a median of 5.3 ps. In the best, those are 3.2%, 1.4 km/s and 0.89 ps.", "By frequency, in steps of 50 cm⁻¹ from zero, the shares of the heat are 36, 9, 8, 19, 3, 4, 4, 9, 3 and 4%, with 2% above 500. By branch, counted from the lowest at each wavevector, the first 6 carry 10, 14, 8, 3, 3 and 2%, and the other 48 together 62%.", "These are the 8 modes with the largest shares of the heat on this mesh of 385 wavevectors, each with its number of equivalent wavevectors, its frequency, speed and lifetime, and their joint share: branch 3 at q = (1/11, 0, 0), ×2, 22 cm⁻¹, 3.1 km/s, 12 ps, 3.3%; branch 3 at q = (0, 0, 1/5), ×2, 22 cm⁻¹, 2.6 km/s, 8.5 ps, 1.9%; branch 2 at q = (1/11, 0, 0), ×2, 13 cm⁻¹, 1.8 km/s, 18 ps, 1.7%; branch 1 at q = (1/11, 0, 0), ×2, 11 cm⁻¹, 1.7 km/s, 18 ps, 1.6%; branch 2 at q = (1/11, 0, −1/5), ×2, 15 cm⁻¹, 1.4 km/s, 25 ps, 1.6%; branch 2 at q = (0, 0, 1/5), ×2, 13 cm⁻¹, 1.8 km/s, 13 ps, 1.4%; branch 2 at q = (0, 1/7, 0), ×2, 15 cm⁻¹, 1.7 km/s, 10 ps, 1.2%; branch 2 at q = (1/11, 1/7, 0), ×4, 20 cm⁻¹, 1.8 km/s, 6.2 ps, 1.2%. The modes nearest Γ also stand for the longer waves that the mesh misses, so their shares, and those of the lowest frequencies, depend on the mesh. The four-phonon rates are sampled at random, so the lifetime and share of a mode that is scattered mostly that way can be far off.", "It would be 29% higher without four-phonon scattering, 1% higher with one isotope of each element, and the same by relaxation times, which treat every collision as resisting the flow. Tunnelling between modes gives 41% of it, or 0.34 W/(m K), which is left out of the shares of the heat above. Our own correction for the longest sound waves, which phono3py's mesh samples poorly, gives 5% of the conductivity. In grains of 100 nm, whose walls scatter every phonon, it is 0.80 W/(m K), or 96% as much. That includes 0.34 W/(m K) of tunnelling, which was calculated again with the walls' scattering added to the modes' widths. Of the heat in those grains, tunnelling aside, half is carried below 145 cm⁻¹ and nine tenths below 392, and the lowest three branches carry 28%. With tunnelling, the conductivity within such a grain is 0.86 W/(m K) along a, 1.12 along b and 0.41 along c. Tunnelling isn't calculated again for the mean values without four-phonon scattering and with one isotope of each element, but is held at 0.34 W/(m K).", "By the fitted force constants, the lowest optical mode at Γ is 32 cm⁻¹, moving the atoms mostly along a, with 99% of its kinetic energy on Tl; and the lowest mode of the waves that double the cell, at q = (0, 0, 1/2), is 5 cm⁻¹, moving the atoms mostly along b, with 29% of its kinetic energy on O (11% on O4), 28% on Se, 22% on Cu and 21% on Tl. Under 40 cm⁻¹ the fit can be off by tens of cm⁻¹, and can hide a weak instability. A mode can be low because its atoms are heavy, so these shares needn't show which atom is held most loosely.", "At 300 K its phonons are strongly damped. Heat then also shifts their frequencies, which is left out, and can change the value by a third or more. The widths and the four-phonon share may be too high, and the conductivity too low, since the crystal has stiff bonds, with phonons up to 3652 cm⁻¹, and where such bonds swing, as in a molecular ion, this method can overstate four-phonon scattering. Hydrogen's zero-point motion is large, and its effect on the force constants is left out. In our test, r²SCAN gave LiH 1.5 times its measured conductivity, and NaH 3 times a pressed pellet's.", "In its harmonic spectrum, by frozen waves, a mode at Γ or on the zone's boundary is too soft, beside the calculation's noise, to be sure of its frequency or that it's real."]}, "run_times": {"this_property": ["Drawing of randomly displaced supercells: 3 s on 4 vCPUs (AMD EPYC).", "r²SCAN+rVV10 single point, 44 runs (spin-polarised): from 38 s (144 atoms, 3 k-points) to 3.5 min (180 atoms, 9 k-points) on 16 vCPUs, summing to 54 min.", "PBEsol+U single point, 2 runs (36 atoms, 24 k-points, spin-polarised): 29 s each on 4 vCPUs (AMD EPYC).", "PBEsol+U search for the lowest filling of the orbitals (36 atoms, 8 k-points, spin-polarised, light settings): 33 s on 4 vCPUs (AMD EPYC).", "PBEsol+U relaxation, 2 runs (36 atoms, spin-polarised): 22 s (72 k-points, 2 steps) and 41 s (24 k-points, 12 steps) on 16 vCPUs (AMD EPYC).", "PBEsol+U single point with band energies, 2 runs (36 atoms, 72 k-points, spin-polarised): 36 s (bands at 50 k-points) and 57 s (bands at 73 k-points) on 16 vCPUs (AMD EPYC).", "PBEsol+U DFPT permittivity and Born charges with their ground state (36 atoms, 32 k-points, further k-points of its own for the field's response, spin-polarised): 74 s on 16 vCPUs (AMD EPYC).", "phono3py and FourPhonon, phonon Boltzmann transport with three-phonon scattering and randomly sampled four-phonon processes, after a fit of force constants to given forces (18 atoms, 385 three-phonon q-points): 9.2 min on 16 vCPUs (AMD EPYC).", "Together these used 18 vCPU-hours."]}}